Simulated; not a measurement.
{"material": "amorphous Ti₄₅Hf₃₄Nb₂₁ oxide", "family": "optical oxide films and glasses", "design": {"base": "Ti", "second": "Hf", "second_percent": 34, "third": "Nb", "third_percent": 21, "fourth": null, "fourth_percent": 0}, "nominal_atomic_percent": {"Hf": 10.95, "Nb": 6.76, "O": 67.79, "Ti": 14.49}, "method": "One cell of this glass, which learned potentials quenched from the melt and DFT then relaxed. One cell's values scatter about the glass's. Springs kept the hot anions from pairing. So fast a quench leaves more disorder than a real glass has, and the composition may really crystallise or unmix. VASP then calculated the cells in r²SCAN+rVV10 at one k-point, without spin. A cell counts as relaxed if no force is over 0.15 eV/Å. A learned potential proposes how the ions follow a strain or a field, and directions in which it slides are pinned. That can leave one cell's modulus a fifth too high. The moduli are Voigt's averages, an upper bound. Neighbours are counted within 1.32 times the cation's usual distance to its three nearest anions, and their means are over the cations. The mean bond length averages each kind of bond's median. The formation energy is from the elements' crystals and molecules, whose runs had their own cutoff and k-meshes, with no correction. The electrons' responses are plain r²SCAN's. The spectrum is of independent electrons on a finer mesh, with the empty bands raised by HSE06's shift. Tauc's line is fitted where α is 30,000 to 200,000 per cm, and no gap is given where it ends well below the cells' lowest transitions. The index is at 633 nm, from ε∞ in a finite field, with that spectrum's dispersion.", "check_against_measurements": {"summary": "Against measurements on dense films and bulk glasses of oxides and oxynitrides, this method's mean error, and its root-mean-square error in a change, were: density 1% low and 5% (45 cases); Young's modulus 18% low and 21% (29 cases); index 1% high and 3% (34 cases); dielectric constant κ 3% low and 37% (76 cases); Tauc gap 13% low and 23% (31 cases, and 1 with no value). Over amorphous materials of all sorts, they were 1% high and 2% for 50 bond lengths, and 1% high and 13% for 53 coordination numbers. No formation energy or thermal conductivity was compared.", "properties": {"density": {"bar": "met", "least_change_taken_as_resolved": "12%"}, "Young's modulus": {"bar": "missed, with an error in a change of 21% (23% among films), against a bar of 11% and 64% for predicting no change", "least_change_taken_as_resolved": "26%"}, "refractive index": {"bar": "missed, with an error in a change of 4.1% among films, against a bar of 3.5% and 19% for predicting no change", "least_change_taken_as_resolved": "7%"}, "dielectric constant κ": {"bar": "missed, with an error in a change of 37% (45% among films), against a bar of 15% and 90% for predicting no change", "least_change_taken_as_resolved": "57%"}, "Tauc gap": {"bar": "missed, with an error in a change of 23%, against a bar of 9% and 39% for predicting no change", "least_change_taken_as_resolved": "26%"}, "mean bond length": {"bar": "missed, with an error in a change of 2.7% among films, against a bar of 2% and 22% for predicting no change", "least_change_taken_as_resolved": "4%"}, "mean coordination number": {"bar": "missed, with an error in a change of 13% (15% among films), against a bar of 10% and 69% for predicting no change", "least_change_taken_as_resolved": "17%"}}}, "atoms_in_the_cell": {"Hf": 11, "Nb": 6, "O": 65, "Ti": 14}, "density_g_per_cm3": 6.167, "youngs_modulus_gpa": 107.666, "mean_coordination": 6.032, "mean_bond_length_angstrom": 2.005, "formation_energy_ev_per_atom": -3.341, "static_dielectric_constant": 25.06, "refractive_index": 2.284, "tauc_gap_ev": 4.126, "bulk_modulus_gpa": 99.064, "shear_modulus_gpa": 40.818, "electronic_dielectric_constant": 4.962, "hse06_gap_between_levels_at_gamma_ev": 4.261, "failures": [], "structure_from_the_learned_potential": {"cubic_cell_side_angstrom": 10.476, "positions_angstrom": {"Hf": [[9.904, 6.55, 3.352], [2.283, 9.123, 9.993], [5.034, 9.412, 5.464], [5.448, 2.851, 1.637], [2.313, 4.211, 6.827], [1.087, 1.11, 8.086], [2.311, 4.834, 10.462], [3.569, 10.282, 2.294], [5.641, 9.005, 9.539], [0.712, 1.097, 4.859], [1.409, 8.282, 5.968]], "Nb": [[4.603, 4.982, 4.584], [8.992, 4.9, 6.386], [8.992, 4.305, 0.624], [7.475, 2.628, 4.846], [7.831, 0.088, 1.128], [0.581, 9.392, 2.451]], "O": [[6.279, 4.68, 8.795], [2.431, 8.409, 1.67], [1.751, 0.164, 1.127], [8.651, 5.265, 2.274], [9.553, 2.764, 1.509], [4.33, 4.109, 3.001], [7.994, 3.278, 6.961], [6.521, 4.531, 1.192], [3.647, 6.552, 4.121], [8.845, 9.597, 6.398], [6.843, 2.756, 3.183], [8.38, 3.159, 9.641], [0.695, 2.045, 9.827], [0.664, 4.988, 3.332], [9.834, 0.119, 1.36], [2.768, 4.1, 4.858], [5.82, 3.588, 5.547], [9.549, 1.146, 7.736], [6.252, 5.844, 3.914], [4.26, 1.545, 2.517], [4.283, 5.178, 6.696], [5.509, 9.951, 7.774], [0.913, 7.795, 4.106], [0.532, 9.795, 9.063], [8.692, 4.145, 4.691], [7.915, 7.44, 3.106], [1.115, 10.235, 6.382], [4.506, 9.019, 3.526], [10.006, 9.99, 3.947], [10.22, 7.881, 1.831], [4.243, 9.752, 0.369], [9.293, 5.628, 8.38], [9.04, 6.645, 5.207], [3.692, 8.32, 8.847], [6.777, 0.857, 5.347], [5.766, 7.088, 8.924], [9.168, 1.569, 4.914], [6.619, 1.461, 0.735], [4.272, 3.876, 0.231], [6.944, 8.843, 4.927], [1.197, 2.305, 3.361], [8.061, 8.249, 8.636], [7.63, 10.45, 2.925], [7.717, 6.253, 0.081], [2.199, 6.52, 7.057], [0.051, 7.866, 7.421], [8.033, 0.193, 9.343], [1.362, 2.354, 6.468], [2.927, 0.429, 8.7], [5.45, 7.447, 6.17], [3.358, 8.546, 6.292], [7.353, 5.999, 6.761], [5.191, 6.772, 1.361], [2.633, 5.761, 1.772], [0.359, 4.954, 6.406], [1.484, 4.544, 8.645], [0.123, 5.011, 0.29], [3.817, 2.936, 7.668], [1.41, 7.173, 9.739], [4.072, 0.692, 5.96], [6.068, 2.0, 8.079], [1.966, 3.237, 1.246], [3.741, 5.802, 9.344], [1.979, 10.271, 3.69], [6.951, 9.006, 0.658]], "Ti": [[7.161, 7.044, 5.084], [5.324, 5.405, 10.225], [8.227, 10.263, 4.784], [7.999, 1.899, 8.481], [5.548, 3.705, 7.442], [4.072, 7.075, 7.466], [4.39, 0.997, 7.647], [3.627, 7.121, 2.383], [9.276, 9.593, 8.124], [7.639, 6.53, 8.693], [2.022, 3.936, 3.081], [0.672, 1.854, 1.079], [7.071, 6.335, 1.955], [0.637, 6.354, 8.34]]}}, "structure_relaxed_by_dft": {"cubic_cell_side_angstrom": 10.444, "positions_angstrom": {"Hf": [[9.887, 6.515, 3.335], [2.3, 9.099, 9.969], [5.042, 9.42, 5.483], [5.423, 2.863, 1.621], [2.323, 4.189, 6.815], [1.068, 1.098, 8.079], [2.277, 4.881, 10.433], [3.577, 10.27, 2.287], [5.676, 9.015, 9.498], [0.73, 1.078, 4.845], [1.426, 8.242, 5.948]], "Nb": [[4.603, 4.965, 4.574], [8.973, 4.881, 6.348], [8.918, 4.285, 0.628], [7.456, 2.6, 4.835], [7.801, 0.086, 1.118], [0.595, 9.347, 2.436]], "O": [[6.295, 4.692, 8.784], [2.452, 8.4, 1.668], [1.749, 0.158, 1.125], [8.599, 5.25, 2.292], [9.495, 2.756, 1.524], [4.307, 4.152, 2.957], [7.91, 3.264, 6.932], [6.538, 4.515, 1.13], [3.634, 6.551, 4.138], [8.818, 9.526, 6.371], [6.779, 2.737, 3.18], [8.353, 3.126, 9.604], [0.671, 2.025, 9.812], [0.682, 4.96, 3.346], [9.796, 0.123, 1.359], [2.793, 4.062, 4.85], [5.789, 3.569, 5.512], [9.498, 1.105, 7.732], [6.249, 5.845, 3.909], [4.158, 1.618, 2.483], [4.288, 5.167, 6.677], [5.483, 9.925, 7.704], [0.919, 7.766, 4.082], [0.538, 9.736, 9.046], [8.681, 4.099, 4.665], [7.919, 7.46, 3.078], [1.084, 10.178, 6.38], [4.514, 9.026, 3.533], [9.977, 9.942, 3.931], [10.219, 7.835, 1.794], [4.265, 9.742, 0.367], [9.257, 5.582, 8.344], [9.012, 6.601, 5.193], [3.706, 8.315, 8.82], [6.76, 0.84, 5.363], [5.756, 7.084, 8.921], [9.151, 1.542, 4.908], [6.564, 1.445, 0.724], [4.233, 3.911, 0.233], [6.923, 8.822, 4.896], [1.179, 2.281, 3.322], [7.995, 8.216, 8.578], [7.605, 0.011, 2.921], [7.754, 6.274, 0.084], [2.194, 6.494, 7.032], [0.053, 7.822, 7.399], [7.929, 0.153, 9.31], [1.361, 2.331, 6.455], [2.91, 0.427, 8.68], [5.453, 7.425, 6.164], [3.36, 8.527, 6.273], [7.312, 5.947, 6.739], [5.178, 6.745, 1.342], [2.608, 5.781, 1.783], [0.368, 4.924, 6.375], [1.464, 4.514, 8.623], [0.085, 5.008, 0.304], [3.828, 2.941, 7.643], [1.44, 7.11, 9.721], [4.042, 0.724, 5.926], [6.027, 2.0, 8.092], [1.926, 3.273, 1.227], [3.732, 5.777, 9.247], [1.986, 10.228, 3.691], [6.945, 8.943, 0.692]], "Ti": [[7.117, 7.027, 5.097], [5.293, 5.413, 10.199], [8.218, 10.214, 4.749], [7.946, 1.866, 8.454], [5.579, 3.718, 7.413], [4.065, 7.052, 7.467], [4.355, 1.018, 7.621], [3.632, 7.108, 2.403], [9.253, 9.523, 8.085], [7.61, 6.482, 8.668], [2.036, 3.903, 3.066], [0.657, 1.854, 1.106], [7.081, 6.374, 1.93], [0.627, 6.316, 8.317]]}}, "run_times": ["melt and quench on the learned potential PET-MAD-S 1.6 (with VASP's single points, to correct its pressure), 6 runs (96 to 103 atoms): 7,635 to 8,369 s each on 4 vCPUs (AMD EPYC).", "r²SCAN+rVV10 relaxation in VASP, 6 runs (96 to 103 atoms): 382 to 4,881 s each on 16 vCPUs (AMD EPYC, Intel Xeon).", "r²SCAN response to a field in VASP, 4 runs (96 to 100 atoms): 1,970 to 2,604 s each on 16 vCPUs (AMD EPYC, Intel Xeon).", "r²SCAN+rVV10 force constants in VASP, 4 runs (96 to 100 atoms): 561 to 4,580 s each on 16 vCPUs (AMD EPYC, Intel Xeon).", "r²SCAN+rVV10 elastic constants in VASP, 5 runs (96 to 103 atoms): 1,435 to 2,971 s each on 16 vCPUs (AMD EPYC, Intel Xeon).", "HSE06 levels in VASP, 4 runs (96 to 100 atoms): 334 to 382 s each on 16 vCPUs (AMD EPYC, Intel Xeon).", "r²SCAN optical spectrum in VASP, 4 runs (96 to 100 atoms): 488 to 1,977 s each on 16 vCPUs (AMD EPYC, Intel Xeon).", "r²SCAN+rVV10 elastic constants in VASP, with no result: 1,617 s on 16 vCPUs (AMD EPYC)."]}